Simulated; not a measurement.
{"formula": "Mo2Ni5Pt5", "space_group": "C2/m", "property": "altermagnetism and spin splitting", "method": {"name": "r²SCAN", "program": "dft", "known_error": "Its classing of a given order agreed with a second analysis for all 137 antiferromagnets in our tests, so it is as sure as the calculated order and structure."}, "notes": ["The values leave out spin–orbit coupling."], "caution": "The crystal's structure or ground state is in some doubt; see the notes after the results.", "structure": {"cell": {"a": 11.204, "b": 3.729, "c": 8.505, "beta": 115.48}, "sites": [["Mo", "4i", 0.0867, 0, 0.7504], ["Ni", "2a", 0, 0, 0], ["Ni", "4i", 0.1664, 0, 0.5048], ["Ni", "4i", 0.2609, 0, 0.2616], ["Pt", "2d", 0, 0.5, 0.5], ["Pt", "4i", 0.3362, 0, 0.0014], ["Pt", "4i", 0.4106, 0, 0.7436]], "relaxed_in": "r²SCAN", "starting_structure": "a calculated one from the Alexandria database"}, "values": {"is_altermagnet": false, "largest_spin_moment_within_a_sphere_μB": 0.32}, "ground_state": {"method": "r²SCAN", "program": "dft", "energy_above_hull_meV_per_atom": 75, "magnetic_order": "antiferromagnetic", "kind_of_order_is_decided_in_this_method": false}, "notes_on_the_results": {"notes": ["In the calculated order, spins are parallel out to 7.92 Å, and opposed in all of the Ni1–Ni1 pairs at 8.14 Å and in all at 8.50 Å. An element's sites are numbered as they come in the structure. The real crystal's pattern can be another.", "It isn't an altermagnet, since a translation takes one spin's atoms to the other's, which makes the two spins' bands the same at every k-point. None of the orders that were searched is one.", "The remaining notes are on the crystal's structure and ground state.", "The magnetic order is undecided, since the lowest states are too close to rank with confidence. DFT often gives a metal weak moments that the real one lacks, so this one's may not be real."]}}